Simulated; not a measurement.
{"step": "MoF5* + Si* → MoF4* + SiF*", "face": "tetragonal MoSi₂(110)", "about": "Part of a network of reactions for the thermal atomic layer deposition of MoSi2 on itself. The slab was cut from the crystal at rev-vdW-DF2's lattice (a = 3.215, c = 7.867 Å), and is 6.8 Å thick, with its lowest 50% of atoms held and Mo and Si outermost. In rev-vdW-DF2 its surface energy is 8% above that of the lowest face that was tried, (112), at chemical potentials midway between those of the film's equilibria with its two neighbouring solids. In rev-vdW-DF2's tests of this slab with Cl, CO and an adatom, a finer k-mesh than the energies' moved an energy of adsorption by up to 0.005 eV (0.2%), a wider cell (where the site was the same) by 0.007 eV (0.3%), and more held layers by 0.04 eV (2.1%), where the percentages are of those energies' mean size. The film is taken to be this form of the crystal, though it may grow in another, or be amorphous.", "method": "Plane-wave PAW DFT in our DFT code. rev-vdW-DF2 made the structures and vibrations, from starts that learned potentials proposed, and r²SCAN+rVV10, optB88-vdW and RPBE are single points on those structures. optB88-vdW is close kin to rev-vdW-DF2, so their agreement shows little, and RPBE has no dispersion, so it binds large fragments too weakly. A star marks what is adsorbed. Each fragment is alone in its cell on a clean face, where a film that grows is crowded and rough. Energies are electronic, with no zero-point energy unless they say so. The slab is Mo28Si56, with its lowest 42 atoms held, in a cell of 1.25 nm² by 25 Å, with a dipole correction. Its k-mesh is 2×2 shifted for structures and 3×3 for energies, which are extrapolated from a Gaussian smearing of 0.2 eV. Each energy had a search for lower electronic states. rev-vdW-DF2's also tested for a magnet, and the other methods have spin only where it found one. Wavenumbers are with the slab held still, so by the reduced mass the stretch of a bond to one of its atoms is too low, by up to about half where that atom is much the lighter. Reactants and products are each at their lowest found, and apart, from runs that aren't among those timed here. For a metal complex that any cycle doses, a whole silane, H2, O2, O3 and N2O, that is only among the forms in which it lands from the gas. Atoms count as bonded within 1.22 times the sum of their covalent radii plus 0.1 Å, and hollows of different stacking aren't told apart.", "search": "The learned potential PET-MAD began 18 scans and 40 guesses with the bonds half made, and refined the lowest, which it also tried at 24 other places. Another learned potential climbed from 32 copies of the lowest tops. DFT tried 3 of the lowest paths, and a lower one may exist. Moves between sites and conformers are taken to be faster than the step. One calculator jumped between all these structures, which is the likely cause of any warning on its trajectory's energy.", "known_errors": ["Against 15 barriers of small molecules on Ru, Rh, Ir and NiAl, derived from measurements (three are those of functionals that match molecular beams, one of them RPBE), the mean absolute error was 0.41 eV (46% of the mean size) in rev-vdW-DF2, 0.50 (55%) in r²SCAN+rVV10, 0.35 (39%) in optB88-vdW and 0.16 (18%) in RPBE. On average rev-vdW-DF2 put the 7 from the gas 0.56 eV (77%) too low, the 5 splittings on the surface 0.29 eV (31%) too low and the 3 recombinations 0.28 eV (22%) too high. In rev-vdW-DF2, 29 differences between them of over 0.2 eV (0.87 on average) were 58% off, and 86% had the right sign. So rev-vdW-DF2 missed our pass mark (0.2 eV and 25%, with differences under 50% off and 85% right in sign). RPBE met it. Trends between faces are barely tested. No measured case had a halogen, a precursor or a large ligand, or was on Mo or a silicide.", "In all 26 whole reactions that were checked against tabulated enthalpies (of metal halides, carbonyls and RuO₄), all four methods put the way from the gaseous precursor to the film too far uphill, by a mean 1.6 to 1.9 eV a molecule (47% to 57% of the mean size). Their spread doesn't show this error, and how it's shared among the steps is unknown.", "A random 162 steps were searched again on PET-MAD alone, about three times as hard and from another seed. In rev-vdW-DF2 its top was over 0.1 eV lower (about 14% of a typical barrier) in 24, and that much higher in 11. Only 10 of the lower ones were converged saddles that lead to the products, and those were at most 0.5 eV lower.", "As a test of the program alone, VASP made r²SCAN+rVV10 single points on the same structures for 1099 steps of smaller fragments without spin. Its barriers differed from our DFT code's by a mean 0.004 eV (0.6% of their mean size), and by at most 0.03."], "outcome": "The top is a saddle that was converged on DFT's forces, with a negative curvature along its mode. DFT relaxations from its two sides gave the structures before and after it. Those could stop at 0.05 eV/Å, so either may be a shelf and no true minimum.", "top_above_the_reactants_eV": {"r²SCAN+rVV10": 1.33, "optB88-vdW": 1.14, "RPBE": 1.31}, "reaction_energy_eV": {"rev-vdW-DF2": -0.74, "r²SCAN+rVV10": -0.8, "optB88-vdW": -0.72, "RPBE": -0.86, "range": "0.14 eV, 18% of their mean size (0.08 eV without RPBE)", "signs": "agree"}, "rates": {"about": "By transition-state theory, at kT/h over the highest in free energy of the top and the two sides, with no tunnelling, diffusion or count of equivalent paths. Where two fragments meet, a constant is per site, and is to be multiplied by both coverages. The adsorbate's atoms vibrate harmonically on a rigid slab, with imaginary modes and those under 50 cm⁻¹ raised to that, which understates the entropy of what is loosely bound.", "°C": [200, 300, 400], "forward": {"rev-vdW-DF2_zero_point_change_to_the_top_eV": -0.02, "rev-vdW-DF2_prefactor_over_the_top_at_300_°C_per_s": "8.7e+12", "log10_rate_constant_per_s": {"rev-vdW-DF2": [0.9, 3.0, 4.5], "r²SCAN+rVV10": [-1.1, 1.4, 3.1], "optB88-vdW": [1.0, 3.1, 4.6], "RPBE": [-0.9, 1.6, 3.3], "range": [2.1, 1.7, 1.5], "range_without_RPBE": [2.1, 1.7, 1.5]}}, "backward": {"rev-vdW-DF2_zero_point_change_to_the_top_eV": -0.01, "rev-vdW-DF2_prefactor_over_the_top_at_300_°C_per_s": "1.6e+12", "log10_rate_constant_per_s": {"rev-vdW-DF2": [-7.8, -4.3, -1.8], "r²SCAN+rVV10": [-10.3, -6.4, -3.6], "optB88-vdW": [-7.5, -4.1, -1.6], "RPBE": [-10.8, -6.8, -4.0], "range": [3.3, 2.7, 2.4], "range_without_RPBE": [2.8, 2.3, 2.0]}}}, "in_rev-vdW-DF2": {"apart": {"MoF5*": "Mo to 2 Mo and 2 Si; F to 1 Mo (×2)", "Si*": "Si to 2 Mo and 2 Si", "MoF4*": "Mo to 2 Mo and 2 Si; F to 1 Mo (×2)", "SiF*": "Si to 2 Mo and 2 Si"}, "along_the_path": {"before": {"eV_against_the_top_on_the_structures_mesh": -0.05, "parting_Mo1–F6_Å": 1.9, "forming_F6–Si7_Å": 3.02, "bonded": "Mo to 2 Mo and 2 Si; F to 1 Mo (×2); Si to 2 Mo and 2 Si"}, "top": {"eV_against_the_top_on_the_structures_mesh": 0.0, "parting_Mo1–F6_Å": 1.99, "forming_F6–Si7_Å": 2.37, "bonded": "Mo to 2 Mo and 2 Si; F to 1 Mo (×2); Si to 1 Mo and 2 Si"}, "after": {"eV_against_the_top_on_the_structures_mesh": -1.5, "parting_Mo1–F6_Å": 4.87, "forming_F6–Si7_Å": 1.61, "bonded": "Mo to 2 Mo and 2 Si; F to 1 Mo (×2); Si to 1 Mo and 2 Si"}}, "at_the_top": {"bonds_to_the_slab_Å": {"Mo1–Si(s)": [2.48, 2.67], "Mo1–Mo(s)": [3.06, 3.14], "F2–Mo(s)": [2.06], "F5–Mo(s)": [2.11], "Si7–Si(s)": [2.38, 2.43], "Si7–Mo(s)": [2.63]}, "own_bonds_Å": {"Mo1–F2": 2.22, "Mo1–F3": 1.9, "Mo1–F4": 1.92, "Mo1–F5": 2.13, "Mo1–F6": 1.99}, "bader_charge_e": -1.2, "bader_charges_e": {"Mo1": 1.8, "F2": -0.66, "F3": -0.6, "F4": -0.62, "F5": -0.66, "F6": -0.67, "Si7": 0.21}, "work_function_eV": {"clean": 4.45, "with_it": 5.39}, "d_band_centre_of_the_bonded_atoms_when_clean_eV": -0.11, "largest_move_of_a_slab_atom_Å": 0.14, "wavenumbers_cm-1": "87i 55 71 91 101 106 139 172 196 231 257 270 283 321 334 392 401 423 432 551 584", "structure_Å": "Mo1 0.00 0.00 2.11; F2 -1.04 -1.97 2.03; F3 1.11 -1.38 2.80; F4 -1.82 0.30 2.64; F5 -0.26 2.11 2.04; F6 1.68 0.92 2.65; Si7 3.91 1.05 1.85; Si(s) 1.12 -0.30 -0.08; Si(s) -1.55 0.23 -0.05; Mo(s) 0.16 2.20 -0.02; Mo(s) -0.68 -2.24 0.02; Si(s) 5.43 1.24 -0.03; Si(s) 2.73 1.79 -0.07; Mo(s) 3.64 -0.73 -0.07"}}, "run_times": ["a search for a fragment's poses with the learned potential PET-MAD (90 atoms): 1,641 s on 16 vCPUs (Intel Xeon).", "a search for a step's saddles with the learned potential PET-MAD (91 atoms): 2,065 s on 16 vCPUs (AMD EPYC).", "rev-vdW-DF2 search for a saddle and its ends in our DFT code, with the learned potential PET-MAD choosing the steps, 2 runs (91 atoms): 1,567 to 1,730 s each on 16 vCPUs (Intel Xeon).", "rev-vdW-DF2 relaxation of a slab in our DFT code (84 atoms): 23 s on 16 vCPUs (AMD EPYC).", "rev-vdW-DF2 single point on a slab in our DFT code, with a search for lower electronic states, 3 runs (84 to 91 atoms): 23 to 339 s each on 16 vCPUs (AMD EPYC).", "r²SCAN+rVV10 single point on a slab in our DFT code, with a search for lower electronic states, 2 runs (84 to 91 atoms): 89 to 326 s each on 16 vCPUs (AMD EPYC, Intel Xeon).", "optB88-vdW single point on a slab in our DFT code, with a search for lower electronic states, 2 runs (84 to 91 atoms): 34 to 86 s each on 16 vCPUs (AMD EPYC, Intel Xeon).", "RPBE single point on a slab in our DFT code, with a search for lower electronic states, 2 runs (84 to 91 atoms): 37 to 41 s each on 16 vCPUs (AMD EPYC).", "searches for saddles and their ends with a learned potential, and not DFT (91 atoms): 34 s on one shared H100.", "rev-vdW-DF2 force constants of an adsorbate by finite differences in our DFT code, 2 runs (91 atoms): 302 to 682 s each on 16 vCPUs (Intel Xeon)."]}